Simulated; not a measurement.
{"property": "XPS core-level shifts at a defect", "host": "cuprite Cu₂O", "formula": "Cu2O", "space_group": "Pn-3m", "defect": "an interstitial H next to an interstitial H", "symbol": "H_i–H_i(0)", "charge": 0, "series": ["Core-level shifts of the host's atoms around an interstitial guest next to an interstitial H in cuprite Cu₂O"], "method": "Every value is calculated by DFT, and not measured, in the plane-wave PAW program VASP 6.6.1. The cell has 120 sites, on a lattice from r²SCAN in our DFT code, with one mean-value k-point, a cutoff of 410 eV, a finer grid for the density than usual and the PAW files Cu, H and O. The start is the lowest state of this charge in an earlier search of many sites, shapes and spins, in r²SCAN and HSE06. Its relaxation is in the meta-GGA r²SCAN, as a closed shell. That state's bonds, charges and core levels are used to choose at most three atoms, within 5.5 Å of the defect. On that structure, r²SCAN, the screened hybrid HSE06 and the GGA PBEsol give each one's binding energy as the difference of two total energies (ΔSCF), without and with a whole core hole. Its electron leaves the cell, the valence electrons relax, and the atoms and the other core electrons are held. The hole has no spin, and there is no spin–orbit coupling. Such an energy holds a constant of the PAW file, so only its shift is given, from a reference in the same supercell. Our own code aligns each cell with the perfect one by its far atoms' core levels, and takes out the potential of a charged defect's images, as Kumagai and Oba's point charges (Phys. Rev. B 89, 195205) in the crystal's calculated static permittivity. Bader charges are from critic2, with the smooth valence density summed in the whole density's basins, so they can differ from all-electron ones. The warm-ups start from neutral atoms' density, which in a charged cell draws a harmless warning from VASP's mixer (BRMIX).", "definitions": "A positive shift is to a higher binding energy. It's that between two peaks of one sample, with one Fermi level, in the limit of few defects. A defect that moves the Fermi level also moves all the peaks together, which isn't counted. A charged defect's own potential is counted, with no screening by free carriers or by a nearby defect of the other sign. The initial-state part is from the Kohn–Sham core level in the ground state, and the screening part is the rest, which is negative where the electrons screen the hole better than at the reference. The final state is the one that an SCF with a closed shell reached, and there are no satellites, widths or intensities. Few atoms lie beside a dilute defect, so a shift doesn't show that its peak could be seen. A small v is a vacancy.", "lab_check": "This method missed its lab check, whose mark was a mean miss of 25%. On 36 shifts of a host's atom with one or two known bonds changed, r²SCAN's mean miss was 0.63 eV, or 56% of the measured shifts' mean size (59% in HSE06 and 52% in PBEsol). Of the 34 that were measured at 0.3 eV or more, it gave 33 the right sign and 1 almost no shift, but it gave the smaller shift of Si–H in silicon the wrong sign. All are lines of O, C, Si, Ge or As, so no metal's line was checked, and none was measured at a lone defect in a bulk crystal. They are of the same bond at a surface, at an interface or in a film, where its strain, screening and charge differ. Our shift was too large in 13 of the 14 where our defect was charged (mostly O–H), and too small in 15 of the 22 where it was neutral. On 6 shifts between two forms of a guest, mostly in heavily doped or implanted samples, r²SCAN's mean miss was 2.55 eV (89%), with every sign right. Most of that miss is from two shifts in SiO₂ between forms of opposite charge, which it made about 2.5 times too large.", "known_error": "In our tests in r²SCAN, a cell about twice as large moved 35 shifts at 16 charged defects by a mean 0.02 eV (1.5% of their mean size) and at most 0.08, and 12 shifts at 6 neutral ones by a mean 0.04 eV (6%) and at most 0.15, at a deep defect in silicon. A cutoff of 600 eV with harder PAW files for the light elements moved 20 shifts by a mean 0.01 eV (0.7%). Like atoms' core levels in the perfect cells differ by up to 0.04 eV, and mostly by under 0.01, so a shift of under 0.1 eV means little. Searching 61 defects again, with three times the random moves, found a lower state at 7 of their 183 stable charges (4%).", "notes": ["H has no core level."], "lines": [{"line": "Cu 2p", "atom": "Cu4", "which": "the Cu whose bonds the defect changes most, or one of several such, which is on or near a site of its own, 1.6 Å from the nearest part of the defect", "neighbours_in_r²SCAN": "1 H at 1.56 Å, 1 O at 1.86 Å and 1 Cu at 2.44 Å", "Bader_charge_in_r²SCAN_e": 0.34, "against": "the line of Cu in the perfect crystal", "shift_eV": {"r²SCAN": 0.54, "HSE06": 0.56, "PBEsol": 0.52}, "agreement_between_methods": "The three methods agree on the sign. They span 0.04 eV, or 7% of their mean size.", "parts_in_r²SCAN_eV": {"initial_state": 0.43, "screening": 0.11}, "alignment_and_images_included_in_r²SCAN_eV": 0.01, "reference_sites_in_r²SCAN": [{"neighbours": "2 O at 1.84 Å", "Bader_charge_e": 0.55}]}, {"line": "O 1s", "atom": "O3", "which": "an O that is bonded to H, and is on or near a site of its own, 1.0 Å from the nearest part of the defect", "neighbours_in_r²SCAN": "1 H at 0.98 Å and 2 Cu at 1.81 to 1.90 Å", "Bader_charge_in_r²SCAN_e": -1.19, "against": "the line of O in the perfect crystal", "shift_eV": {"r²SCAN": 0.38, "HSE06": 0.45, "PBEsol": 0.19}, "agreement_between_methods": "The three methods agree on the sign. They span 0.26 eV, or 76% of their mean size.", "parts_in_r²SCAN_eV": {"initial_state": -0.11, "screening": 0.49}, "alignment_and_images_included_in_r²SCAN_eV": 0.01, "reference_sites_in_r²SCAN": [{"neighbours": "4 Cu at 1.84 Å", "Bader_charge_e": -1.1}]}, {"line": "Cu 2p", "atom": "Cu15", "which": "of the Cu at and around the defect, the one with the largest negative initial-state shift, which is on or near a site of its own, 3.2 Å from the nearest part of the defect", "neighbours_in_r²SCAN": "2 O at 1.84 to 1.85 Å", "Bader_charge_in_r²SCAN_e": 0.58, "against": "the line of Cu in the perfect crystal", "shift_eV": {"r²SCAN": -0.11, "HSE06": -0.12, "PBEsol": -0.11}, "agreement_between_methods": "The three methods agree on the sign. They span 0.01 eV, or 9% of their mean size.", "parts_in_r²SCAN_eV": {"initial_state": -0.22, "screening": 0.11}, "alignment_and_images_included_in_r²SCAN_eV": 0.01, "reference_sites_in_r²SCAN": [{"neighbours": "2 O at 1.84 Å", "Bader_charge_e": 0.55}]}], "structure_in_r²SCAN": {"shape": "One H lies between the sites, with 2 Cu at 1.56 to 1.60 Å. One H lies between the sites, with 1 O at 0.98 Å. Those two atoms are 2.12 Å apart. Of the host's other atoms, these have drawn together: Cu–Cu from 3.00 to 2.44 Å. Of the host's other atoms, these have drawn apart: O–Cu from 1.84 to 2.93 Å and O–Cu from 1.84 to 2.40 Å.", "largest_force_eV_per_Å": 0.03, "triplet_above_the_closed_shell_at_this_structure_and_k_point_eV": 1.07, "nearest_and_most_shifted_atoms": {"columns": "atom, x, y and z (Å from the defect's middle), Bader charge (e), and initial-state shift (eV; Cu 2p and O 1s) from its own site in the perfect crystal, or for one of the defect's own atoms from its reference", "rows": ["H1 -0.616 -0.345 -0.791 -0.28 –", "H2 0.617 0.345 0.791 +0.56 –", "O3 1.070 0.987 0.203 -1.19 -0.11", "Cu4 -0.948 -1.108 0.525 +0.34 +0.43", "Cu5 0.805 -0.971 -1.161 +0.45 -0.07", "Cu6 -0.281 1.726 -0.901 +0.59 -0.22", "Cu7 1.976 2.095 1.316 +0.52 +0.19", "Cu8 -2.920 -0.799 -1.218 +0.57 -0.09", "Cu9 -0.769 -0.783 -3.282 +0.56 -0.03", "O10 -1.910 -1.907 -2.328 -1.08 -0.23", "Cu11 -0.833 -3.011 -1.254 +0.55 -0.02", "Cu12 1.451 -0.678 3.184 +0.56 -0.04", "Cu13 -0.648 1.544 3.203 +0.56 -0.02", "O14 2.431 -1.711 2.021 -1.10 -0.03", "Cu15 3.617 -0.659 1.074 +0.58 -0.22", "Cu16 1.331 -2.763 0.968 +0.55 +0.01", "O17 2.393 -1.547 -2.005 -1.11 -0.15", "Cu18 3.682 1.588 -1.056 +0.58 -0.21", "Cu19 -2.926 -3.005 -3.360 +0.54 +0.14"]}, "primitive_cell_Å": ["4.2470 0.0000 0.0000", "0.0000 4.2470 0.0000", "0.0000 0.0000 4.2470"], "supercell_matrix": [[-2, 1, 2], [2, -2, 1], [2, 1, 2]], "nearest_image_Å": 12.7}, "run_times": ["r²SCAN relaxation in VASP, with core levels and a triplet's single point (122 atoms): 5,874 s on 16 vCPUs (AMD EPYC).", "r²SCAN relaxation of the perfect cell in VASP, with core levels (120 atoms): 454 s on 16 vCPUs (AMD EPYC).", "r²SCAN single point in VASP, and its Bader charges in critic2, 2 runs (120 to 122 atoms): 458 to 593 s each on 16 vCPUs (AMD EPYC, Intel Xeon).", "r²SCAN single points without a core hole and with each, in VASP, from a semilocal warm-up, 3 runs (120 to 122 atoms): 741 to 1,081 s each on 16 vCPUs (AMD EPYC).", "HSE06 single point without a core hole, in VASP, from a semilocal warm-up, 2 runs (120 to 122 atoms): 1,394 to 2,066 s each on 16 vCPUs (AMD EPYC).", "HSE06 single point with a core hole, in VASP, from a semilocal warm-up, 5 runs (120 to 122 atoms): 1,105 to 2,690 s each on 16 vCPUs (AMD EPYC, Intel Xeon).", "PBEsol single points without a core hole and with each, in VASP, from a semilocal warm-up, 3 runs (120 to 122 atoms): 308 to 646 s each on 16 vCPUs (AMD EPYC).", "PBEsol single point without a core hole, in VASP, from a semilocal warm-up (120 atoms): 175 s on 16 vCPUs (AMD EPYC)."]}